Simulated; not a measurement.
{"formula": "AlGe", "space_group": "P-1", "property": "optical response and colour of a metal", "method": {"name": "r²SCAN", "program": "dft", "known_error": "In our tests on 21 metals, its reflectance near 633 nm missed the measured one by 4 percentage points in the median, but by 19 to 28 in copper, TiN and AuAl₂, and in an earlier test by 38 in VN."}, "notes": ["The spectrum is that of independent particles, without local fields or spin–orbit coupling. The free electrons' damping isn't calculated, but taken as 0.1 eV. The transitions between bands are smeared by 0.1 eV, and their lifetimes, which would smooth peaks and dips, are left out.", "A reflectance is a flat surface's at normal incidence, and the colour is that of its mirror reflection in daylight. They and ε are means over polarisations. The film is free-standing and has that mean ε, and the sunlight is AM1.5G. The sphere is far smaller than the wavelength, and a value for a range is a mean over photon energy."], "caution": "The crystal's structure or ground state is in some doubt; see the notes after the results.", "values": {"unscreened_plasma_energy_of_free_electrons_eV": null, "polarisation_of_plasmon_and_onset": "none, as they are those of the mean ε", "lowest_plasmon_eV": null, "interband_onset_eV": null, "reflectance_percent": {"450 nm": 56, "550 nm": 55, "633 nm": 55, "650 nm": 54}, "permittivity_at_633_nm": {"ε1": 18, "ε2": 31}, "interband_ε2": {"0.5 eV": 6.2, "0.75 eV": 12, "1 eV": 15, "1.25 eV": 15, "1.5 eV": 21, "2 eV": 30, "3 eV": 27, "5 eV": 8.7}, "colour_CIELAB": {"L*": 79, "a*": 0, "b*": -1, "C*": 1}, "sunlight_absorbed_by_an_opaque_piece_percent": 48, "daylight_through_a_10_nm_film_percent": 15, "width_of_hyperbolic_range_eV": 0.0, "absorption_of_a_small_sphere_in_water_um2_per_um3": {"400 to 700 nm": 5.8, "700 to 1350 nm": 1.5}, "mean_interband_ε2_from_800_to_2500_nm": 15}, "structure": {"cell": {"a": 4.242, "b": 4.25, "c": 5.83, "alpha": 69.37, "beta": 72.01, "gamma": 60.81}, "sites": [["Al", "2i", 0.2377, 0.1179, 0.3067], ["Ge", "2i", 0.0796, 0.1924, 0.7865]], "relaxed_in": "r²SCAN", "starting_structure": "a calculated one from the Alexandria database"}, "ground_state": {"method": "r²SCAN", "program": "dft", "energy_above_hull_meV_per_atom": 51, "magnetic_order": "none"}, "notes_on_the_results": {"notes": ["In this method it is a semimetal, whose few free carriers depend on how the Fermi level is smeared. Their plasma energy comes out about 0.8 eV (1.2 at 43° from c, 0.6 at 56° from b and 0.4 at 28° from a), which is too rough to count as a value, and the plasmon gets none either.", "Up to 8 eV, the mean ε₂ of the transitions between bands has a local peak of 31 at 2.0 eV. It is already over 1 at 0.3 eV, the lowest energy that is looked at, so no onset is given.", "At 633 nm, by axis, ε is 6.1 + 64i nearly perpendicular to the ab plane, 21 + 11i at 50° from b and 26 + 18i at 23° from a. Depending on the polarisation, the reflectance runs from 44 to 70%, a contrast of 25 points by the unrounded values.", "The absorption of a small sphere of it in water has no strong, clear peak between 0.5 and 5 eV, but rises to 46 μm² per μm³ by 5 eV. The sphere's plasmon needs ε₁ near −3.5 and a small ε₂.", "From 2.03 eV to 3.81 eV, ε₁ is negative for one polarisation and positive for another. But to count as hyperbolic it has to be larger in size than ε₂ in both, and no such range is 0.05 eV wide. Within that stretch it comes nearest at 3.03 eV, where ε is −20 + 31i nearly perpendicular to the ab plane and 13 + 20i at 47° from b.", "The remaining notes are on the crystal's structure and ground state.", "The ground state's bands, in r²SCAN, touch or overlap only slightly, and that functional can close a real gap."]}, "run_times": {"this_property": ["r²SCAN single point with independent-particle optics (4 atoms, 700 k-points, 25 empty bands): 14 min on 4 vCPUs (AMD EPYC)."]}}